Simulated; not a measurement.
{"formula": "Na2ICl", "space_group": "R-3m", "property": "refractive index and optical absorption", "method": {"name": "r²SCAN with spin–orbit coupling, by independent particles, with the shift that would give HSE06's gap without the coupling, and without excitons, local fields or phonons", "program": "dft", "known_error": "In our tests it missed 15 measured gaps of compounds of Tl, Pb or Bi by 0.4 eV on average, mostly too low, and eight refractive indices were 4% too high."}, "notes": ["Each transition is smeared by 0.1 eV, which limits how well an onset is placed.", "The onsets rest on HSE06's gap, which is too narrow in such halides, and leave out excitons, which lower a real edge and so take back part of that error. In our tests on five, that gap lay from 1.5 eV under the measured edge of absorption to 0.3 above it.", "The remaining notes are on the crystal's structure and ground state.", "The gap of a halide in r²SCAN+rVV10 is typically 25 to 35% too narrow, by our tests.", "With spin–orbit coupling a gap in r²SCAN+rVV10 is usually too narrow, so it needn't be nearer the real one than the gap without."], "structure": {"cell": {"a": 4.248, "c": 20.729}, "sites": [["Na", "6c", 0, 0, 0.2393], ["I", "3a", 0, 0, 0], ["Cl", "3b", 0, 0, 0.5]], "relaxed_in": "r²SCAN+rVV10", "starting_structure": "a calculated one from the Alexandria database"}, "values": {"refractive_index_at_long_wavelengths": 1.75, "electronic_permittivity": 3.05, "refractive_index_at_589_nm": 1.78, "birefringence_at_long_wavelengths": 0.001, "birefringence_at_589_nm": 0.001, "abbe_number": 31, "onset_of_direct_absorption_at_1_per_μm_eV": 4.51, "onset_above_band_gap_eV": 0.59, "onset_of_direct_absorption_at_10_per_μm_eV": 6.13, "direct_absorption_at_589_nm_per_μm": 0, "efficiency_of_an_ideal_solar_cell_0.5_μm_thick_by_direct_absorption_percent": 0.0}, "ground_state": {"method": "r²SCAN+rVV10", "program": "dft", "energy_above_hull_meV_per_atom": 36, "magnetic_order": "none"}, "notes_on_the_results": {"notes": ["Every transition is moved up by 0.36 eV, which without the coupling would make the least direct gap 4.26 eV, as in HSE06. The coupling narrows r²SCAN's least direct gap by 0.34 eV, to 3.55 eV, which the shift makes 3.92 eV. It narrows r²SCAN's band gap by 0.34 eV, and the same change turns the 4.26 eV in HSE06 into 3.92 eV.", "Direct absorption that is under 1 per μm, but can still matter in a thick piece, begins at the least direct gap of 3.92 eV.", "Some polarisation reaches 1 per μm at 4.42 eV, and at 4.57 eV all of them do, a spread of 0.15 eV. By axis, it is first reached at 4.42 eV across c and 4.57 eV along c.", "Up to 11 eV, the mean ε₂, smoothed by 0.1 eV, has peaks of 5.5 at 7.6 eV and 5.2 at 9.4 eV.", "Without the coupling, by the same functional and shift, absorption would reach 1 per μm at 4.58 eV, which is 0.32 eV above its band gap of 4.26 eV; the spread between polarisations would be 0.84 eV; the index at 589 nm would be 1.78; the Abbe number would be 31.2; a film's efficiency would be 0.0%."]}, "run_times": {"this_property": ["r²SCAN single point, 2 runs (4 atoms): 4 s (392 k-points) and 5 s (108 k-points) on 4 vCPUs.", "r²SCAN single point with band energies, 2 runs (4 atoms, 108 k-points): 3 s (bands at 3 k-points) and 5 s (bands at 68 k-points) on 4 vCPUs (AMD EPYC).", "HSE06 single point with band energies (4 atoms, 49 k-points, bands at 1 k-point): 7 s on 16 vCPUs (Intel Xeon).", "r²SCAN+SOC single point with band energies (4 atoms, 108 k-points, with a search for the band edges over many further k-points): 5 s on 16 vCPUs (Intel Xeon).", "r²SCAN+SOC single point with independent-particle optics (4 atoms, 196 k-points, 24,500-point k-mesh for the optics, 84 bands): 5.6 min on 16 vCPUs (Intel Xeon).", "r²SCAN single point with independent-particle optics (4 atoms, 196 k-points, 24,500-point k-mesh for the optics, 42 bands): 38 s on 16 vCPUs (Intel Xeon).", "r²SCAN single point with independent-particle optics (4 atoms, 196 k-points, 42 bands, k·p interpolation between the k-points): 34 s on 4 vCPUs (Intel Xeon).", "Together these used 1.8 vCPU-hours."]}}